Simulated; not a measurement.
{"material": "amorphous Al₀.₈Sc₀.₂O₁.₅ on GaAs", "family": "amorphous insulators on silicon, germanium and other cubic channels", "design": {"channel": "GaAs", "host": "Al", "guest": "Sc", "share": 0.2, "nitrogen": 0}, "what": "band alignment of amorphous Al₀.₈Sc₀.₂O₁.₅ and GaAs(001), as the mean of 10 stacks", "method": "A stack is periodic, with two abrupt interfaces on GaAs(001), and has no native oxide, interlayer or hydrogen. No fixed charge is added. Both of the channel's faces end in Ga. The insulator has just enough extra anions to take the electrons of the faces' cut bonds. The insulator was melted and quenched between the faces by the learned potential PET-MAD, with every mass set to 25 u, under restraints that keep the channel whole, its back bonds free of anions, the anions apart and the film unpolarised. Then r²SCAN relaxed it for up to about eight steps at one k-point, with the channel's inner planes held, and lined up the two sides by the potentials at their atoms. The insulator's edges are medians over 6 cells of the glass alone, which PET-MAD quenched and r²SCAN relaxed. They are from PBE0 with 1/ε∞ of exact exchange, in one snapshot of PET-MAD's zero-point and 300 K vibrations. The channel's edges are HSE06's at r²SCAN's lattice, with the valence edge raised as spin–orbit coupling raises r²SCAN's. The code is our DFT code, but for the channel's lattice and spin–orbit shift and the glass's ε∞, which are VASP's. VASP is version 6.6.1, in our patched build r9 for the channel, and our patched build r10 for the permittivity. Stacks and cells of the glass are tested by their structures, with limits of our own, and those that fail are left out of the means. A stack fails if no chain of bonds leads through its insulator, if it holds a molecule of N₂, or if it partly crystallised. A cell of the glass fails for either of the last two reasons, and also counts as partly crystallised if neighbouring cations' bond-order vectors q₆ overlap by over 0.5 on average. One with a bond between two anions is also run in r²SCAN on 2×2×2 k-points, and fails unless it has a gap of at least 0.5 eV there. Any that fail several tests are counted under only one. The method's own check against measurements was made without these tests. PET-MAD gives forces in two ways, as the gradient of its energy and by a quicker direct prediction, which needn't agree with it. The glass alone was quenched with the gradient. The stacks, and the glasses in the method's own check against measurements, were quenched with the direct forces. On average, the middles of the stacks' films are 91% as dense as the glass. The optical permittivity is from r²SCAN in VASP.", "check_against_measurements": {"summary": "This method failed its check, against internal photoemission from one group on 12 channels and photoemission from seven groups on silicon. Between channels, a change in the insulator's conduction edge over the channel's valence edge was 0.68 eV off (root mean square), where 0.5 was allowed and predicting no change gives 0.70. A change of insulator was 0.69 eV off for electrons, against 0.64, and 0.87 for holes, against 0.92. Without silica, both were about twice as far off as predicting no change. Against internal photoemission, the conduction edges of insulators other than silica lay 0.5 eV too low on silicon, on average, and 0.5 eV too high on germanium. Barriers for holes were 0.7 eV too high on average, and Al₂O₃'s and HfO₂'s on silicon 0.9 to 2.3 eV too high. Nine of the alloy channels weren't compared, SiGe among them. The channel's gap, which the barrier for electrons subtracts, is unchecked, as are the density, the permittivity and the bonds.", "properties": {}}, "caveats": ["The potential feels no long-range field, and it sets where the ions near the interface end up, and so the interface's dipole. Melting eight pairs again in r²SCAN moved their mean barriers by up to 0.7 eV, and the standard errors leave that out.", "A stack has a gap if r²SCAN gives it over 0.3 eV at its one k-point. The others are averaged in, and the mean is unsound if they are the majority.", "By our own rule, a cell is partly crystallised if its cations' strongest Bragg peak is over half a perfect crystal's. Glassy ones have 0.15 to 0.4 of it, and some lie between.", "The hybrid's gaps of these glasses can miss those of real films by about 2 eV either way. Silica's is 9.9 eV against a measured 8.9 (Afanas'ev and Stesmans, 2000)."], "against_photoemission": "This very pair wasn't compared. In the check's Al₂O₃ on GaAs, the insulator's conduction edge over the channel's valence edge is 0.12 eV below one group's measured value, and the barrier for holes is 1.19 eV above what follows from that group's gap of the insulator. This design may miss by another amount.", "percent_of_stacks_with_a_gap": 100.0, "channel_gap_ev": 1.231, "values": {"electron_barrier_ev": 2.301, "hole_barrier_ev": 3.362, "insulator_gap_ev": 6.894, "density_g_cm3": 3.161, "optical_permittivity": 3.013}, "standard_errors_of_sampling": {"electron_barrier_ev": 0.1, "hole_barrier_ev": 0.117, "insulator_gap_ev": 0.081, "density_g_cm3": 0.025, "optical_permittivity": 0.022}, "standard_deviation_between_stacks_ev": 0.273, "with_the_glass_edges_from": {"r2scan": {"electron_barrier_ev": 1.595, "hole_barrier_ev": 1.828}, "hse06": {"electron_barrier_ev": 1.816, "hole_barrier_ev": 2.65}, "dielectric_dependent_pbe0_at_rest": {"electron_barrier_ev": 2.438, "hole_barrier_ev": 3.585}}, "tests_of_the_structures": {"stacks": {"calculated": 10, "passed": 10}, "cells_of_the_glass": {"calculated": 6, "passed": 6}}, "definitions": "The barrier for holes is the channel's valence edge less the insulator's, and that for electrons is the insulator's conduction edge less the channel's. By our own rule, the glass's valence edge passes over one filled level for every 20 anions, which in oxides usually puts it 0.2 to 0.7 eV under the highest, and with nitrogen can put it further. Its conduction edge passes over up to as many empty levels that are spread over fewer than ten atoms.", "run_times": ["r²SCAN and HSE06 on the channel's crystal in our DFT code (8 atoms): 46 s on 16 vCPUs (Intel Xeon).", "melt and quench of the insulator on the channel with PET-MAD, 10 runs (250 atoms): 623 to 1,320 s each on 16 vCPUs (AMD EPYC, Intel Xeon).", "r²SCAN relaxation of the stack in our DFT code, 10 runs (250 atoms): 153 to 406 s each on 16 vCPUs (AMD EPYC, Intel Xeon).", "melt, quench and vibrations of the glass with PET-MAD, on its energy's gradient, 6 runs (125 atoms): 2,497 to 2,616 s each on 4 vCPUs (Intel Xeon).", "r²SCAN relaxation of the glass in our DFT code, 6 runs (125 atoms): 159 to 371 s each on 16 vCPUs (Intel Xeon).", "levels of the glass in our DFT code, once with HSE06 and twice with dielectric-dependent PBE0, 6 runs (125 atoms): 276 to 1,041 s each on 16 vCPUs (Intel Xeon)."]}